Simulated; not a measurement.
{"formula": "HfCrSi", "space_group": "P4/nmm", "property": "electric field gradients and quadrupole couplings", "method": {"name": "r²SCAN", "program": "dft", "known_error": "In our tests on 74 crystals, none a known magnet or with a U, 83 quadrupole couplings lay typically 10% from the measured ones, but small ones can be far off, and in four salts with nearly degenerate d orbitals Fe's Mössbauer splittings were mostly 1.6 to 3 times too large."}, "notes": ["The gradients are for atoms at rest. Vzz is the tensor's principal value of largest size. A coupling is the size of eQVzz/h, for the isotope's tabulated quadrupole moment Q (Stone, IAEA, INDC(NDS)-0833, 2021).", "Spin–orbit coupling is left out, which can move the gradients at and beside Hf. In our tests it moved some heavy elements' by next to nothing, and Bi's in Bi₂Se₃ by over half.", "The gradients are those of the magnetic state, whose order, uneven filling of the orbitals or slight distortion can give a site a gradient or an asymmetry that the structure's symmetry forbids. Where it makes a site's atoms differ, the largest is given. An NQR line leaves out the hyperfine field of that order, which would split it.", "The remaining notes are on the crystal's structure and ground state.", "r²SCAN can give a metal moments that are too large, or that the real one lacks, and can choose the wrong order.", "r²SCAN's large moments on Cr made several metals' volumes over 5% too large in our tests."], "caution": "Some of these results are doubtful; see the notes after them.", "values": {"sites": {"Hf": {"Vzz_1e21_V_per_m2": -5.8, "asymmetry": 0.0, "isotope": "177Hf", "quadrupole_coupling_size_MHz": 472, "highest_NQR_line_MHz": 101}, "Cr": {"Vzz_1e21_V_per_m2": 0.81, "asymmetry": 0.0, "Vzz_axis": "along c", "isotope": "53Cr", "quadrupole_coupling_size_MHz": 2.95, "highest_NQR_line_MHz": 1.48}, "Si": {"Vzz_1e21_V_per_m2": 0.28, "asymmetry": 0.0}}}, "structure": {"origin_choice": 2, "cell": {"a": 3.709, "c": 6.986}, "sites": [["Hf", "2c", 0.25, 0.25, 0.3554], ["Cr", "2a", 0.75, 0.25, 0], ["Si", "2c", 0.25, 0.25, 0.7501]], "relaxed_in": "r²SCAN", "starting_structure": "a guess, made by putting other elements into another crystal's structure, and relaxing or resizing it with learned potentials"}, "ground_state": {"method": "r²SCAN", "program": "dft", "energy_above_hull_meV_per_atom": 0, "magnetic_order": "antiferromagnetic"}, "notes_on_the_results": {"notes": ["By Löwdin's projections, Cr's d orbitals hold 5.06 electrons, and dxy + dx²−y² − (dxz + dyz)/2 − dz² is +0.09, with z along the axis of Vzz. These counts move charge from anions to cations, so they compare only between sites with like neighbours, and to about 0.03 electron. A positive imbalance makes Vzz more positive, but uneven p orbitals, which aren't counted, often outweigh it.", "At Hf and Si, a coarser mesh of k-points may change the gradient by up to a quarter, or by 0.04 × 10²¹ V/m² where it is small."]}, "run_times": {"this_property": ["r²SCAN single point with electric field gradients, 2 runs (12 atoms, spin-polarised): 18 s (484 k-points) and 33 s (972 k-points) on 16 vCPUs (Intel Xeon).", "r²SCAN single point (12 atoms, 484 k-points, spin-polarised): 29 s on 16 vCPUs (Intel Xeon).", "Together these used 21 vCPU-minutes."]}}